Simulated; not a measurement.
{"formula": "NaBaP", "space_group": "P-62m", "property": "electric field gradients and quadrupole couplings", "method": {"name": "r²SCAN+rVV10", "program": "dft", "known_error": "In our tests on 74 crystals, 83 quadrupole couplings of various elements lay typically 10% from the measured ones, and within 25% four times in five, though small ones can be far off."}, "notes": ["The gradients are for atoms at rest. Vzz is the tensor's principal value of largest size. A coupling is the size of eQVzz/h, for the isotope's tabulated quadrupole moment Q (Stone, IAEA, INDC(NDS)-0833, 2021). A site's number counts its element's sites in the structure's order.", "The remaining notes are on the crystal's structure and ground state.", "The gap in r²SCAN+rVV10 is typically 20 to 30% too narrow, by our tests."], "structure": {"cell": {"a": 7.902, "c": 4.67}, "sites": [["Na", "3f", 0.2417, 0, 0], ["Ba", "3g", 0.5859, 0, 0.5], ["P", "1b", 0, 0, 0.5], ["P", "2c", "1/3", "2/3", 0]], "relaxed_in": "r²SCAN+rVV10", "starting_structure": "a measured one from the Crystallography Open Database"}, "values": {"sites": {"Na": {"Vzz_1e21_V_per_m2": -0.53, "asymmetry": 0.33, "Vzz_axis": "at right angles to c", "isotope": "23Na", "quadrupole_coupling_size_MHz": 1.33, "highest_NQR_line_MHz": 0.675}, "Ba": {"Vzz_1e21_V_per_m2": 11.9, "asymmetry": 0.07, "isotope": "137Ba", "quadrupole_coupling_size_MHz": 67.9, "highest_NQR_line_MHz": 34.0}, "P1": {"Vzz_1e21_V_per_m2": -0.28, "asymmetry": 0.0}, "P2": {"Vzz_1e21_V_per_m2": -1.67, "asymmetry": 0.0}}}, "ground_state": {"method": "r²SCAN+rVV10", "program": "dft", "energy_above_hull_meV_per_atom": 0, "magnetic_order": "none"}, "run_times": {"this_property": ["r²SCAN+rVV10 single point with electric field gradients (9 atoms, 200 k-points): 18 s on 4 vCPUs (AMD EPYC)."]}}